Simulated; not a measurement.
{"formula": "Ge2ON2", "space_group": "Cmc2_1", "property": "spin–orbit splittings at the band edges", "method": {"name": "r²SCAN with spin–orbit coupling", "program": "dft", "known_error": "In our tests on 11 semiconductors with no atom heavier than tellurium, r²SCAN's split-off energies were typically 5% under the measured ones (in Carrier and Wei, arXiv:cond-mat/0403409), while its gaps are usually too narrow, and its spin splittings have had only one test against measurement (Sakano et al., arXiv:1205.3005)."}, "notes": ["The bands, and so the gap, were made self-consistent with spin–orbit coupling, with no atom moved.", "The remaining notes are on the crystal's structure and ground state.", "A crystal with this formula and space group has been made, but this one began from another, predicted structure, and needn't have the same arrangement of atoms.", "The gap in r²SCAN is typically 20 to 30% too narrow, by our tests."], "caution": "The crystal's structure or ground state is in some doubt; see the notes after the results.", "structure": {"cell": {"a": 3.063, "b": 17.638, "c": 4.841}, "sites": [["Ge", "4a", 0, 0.0574, 0], ["Ge", "4a", 0, 0.2912, 0.3074], ["O", "4a", 0, 0.0337, 0.3534], ["N", "4a", 0, 0.2271, 0.6136], ["N", "4a", 0, 0.3901, 0.4239]], "relaxed_in": "r²SCAN", "starting_structure": "a calculated one from the Materials Project"}, "values": {"r²SCAN_gap_without_the_coupling_eV": 3.08, "r²SCAN_gap_with_the_coupling_eV": 3.08, "valence_top_at": "Γ", "conduction_bottom_at": "Γ", "valence_spin_splitting_meV": 0, "valence_spin_splitting_coefficient_α_eV_Å": "under 0.05", "conduction_spin_splitting_meV": 0, "conduction_spin_splitting_coefficient_α_eV_Å": "under 0.05"}, "ground_state": {"method": "r²SCAN", "program": "dft", "energy_above_hull_meV_per_atom": 34, "magnetic_order": "none"}, "notes_on_the_results": {"notes": ["Without the coupling, neither edge is a threefold level that lies clear of the other bands, so no split-off energy is given.", "Spins at the valence edge: the band's two branches lie within 1 meV of each other. Near Γ they have no splitting that is linear in k, or one with a coefficient under 0.05 eV Å. The fit gives about 0.006, which is too small to be resolved here.", "Spins at the conduction edge: the band's two branches lie within 1 meV of each other. Near Γ they have no splitting that is linear in k, or one with a coefficient under 0.05 eV Å.", "The remaining notes are on the crystal's structure and ground state.", "The crystal's relaxation moved far from the starting structure.", "Another structure of this formula, a measured one (COD 1001224) in space group Cmc2_1 too but with its atoms arranged differently, lies 30 meV per atom below the crystal."]}, "run_times": {"this_property": ["r²SCAN+SOC single point with band energies (10 atoms, 80 k-points, with a search for the band edges over many further k-points): 30 s on 16 vCPUs (Intel Xeon)."]}}